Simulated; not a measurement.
{"formula": "DyMn6Sn6", "space_group": "P6/mmm", "property": "electric field gradients and quadrupole couplings", "method": {"name": "r²SCAN", "program": "our DFT code", "known_error": "In our tests on 74 crystals, none a known magnet or with a U, 83 quadrupole couplings lay typically 10% from the measured ones, but small ones can be far off, and in four salts with nearly degenerate d orbitals Fe's Mössbauer splittings were mostly 1.6 to 3 times too large."}, "notes": ["The gradients are for atoms at rest. Vzz is the tensor's principal value of largest size. A coupling is the size of eQVzz/h, for the isotope's tabulated quadrupole moment Q (Stone, IAEA, INDC(NDS)-0833, 2021). A site's number counts its element's sites in the structure's order.", "Spin–orbit coupling is left out, which can move the gradients at and beside Sn. In our tests it moved some heavy elements' by next to nothing, and Bi's in Bi₂Se₃ by over half.", "In our tests on five metals of lanthanides with 4f in the core, each relaxed in both codes, our DFT code's and VASP's gradients at atoms other than the lanthanide and Pt differed by up to a quarter, and small ones and their asymmetries by more.", "Any hyperfine field from the 4f moments of Dy is left out.", "The remaining notes are on the crystal's structure and ground state.", "Dy is calculated as trivalent, with its 4f electrons held in the core, so their moment and levels are left out. Its PAW file is pslibrary's, regenerated with an added f projector that was set by agreement with VASP.", "The ground state's values with spin–orbit coupling are our DFT code's without it, plus the changes that VASP finds in r²SCAN, since our DFT code can't add it with our PAW files that hold 4f electrons in the core.", "r²SCAN can give a metal moments that are too large, or that the real one lacks, and can choose the wrong order.", "r²SCAN's large moments on Mn made several metals' volumes over 5% too large in our tests."], "caution": "Some of these results are doubtful; see the notes after them.", "values": {"sites": {"Dy": {"Vzz_1e21_V_per_m2": null}, "Mn": {"Vzz_1e21_V_per_m2": -3.81, "asymmetry": 0.54, "isotope": "55Mn", "quadrupole_coupling_size_MHz": 30.4, "highest_NQR_line_MHz": 8.68}, "Sn1": {"Vzz_1e21_V_per_m2": -11.6, "asymmetry": 0.06}, "Sn2": {"Vzz_1e21_V_per_m2": -19.4, "asymmetry": 0.12}, "Sn3": {"Vzz_1e21_V_per_m2": -3.17, "asymmetry": 0.51}}}, "structure": {"cell": {"a": 5.649, "c": 9.076}, "sites": [["Dy", "1a", 0, 0, 0], ["Mn", "6i", 0.5, 0, 0.247], ["Sn", "2c", "1/3", "2/3", 0], ["Sn", "2d", "1/3", "2/3", 0.5], ["Sn", "2e", 0, 0, 0.3385]], "relaxed_in": "r²SCAN", "starting_structure": "a calculated one from the Materials Project"}, "ground_state": {"method": "r²SCAN", "program": "our DFT code", "energy_above_hull_meV_per_atom": 4, "magnetic_order_without_4f_moments": "antiferromagnetic", "kind_of_order_is_decided_in_this_method": false}, "notes_on_the_results": {"notes": ["In 10²¹ V/m², Vzz comes out as +2.28 (asymmetry 0.76) at Dy. That isn't given as a value, since the 4f electrons are frozen as a round shell, which leaves out their own gradient.", "By Löwdin's projections, Mn's d orbitals hold 5.72 electrons, and dxy + dx²−y² − (dxz + dyz)/2 − dz² is −0.13, with z along the axis of Vzz. These counts move charge from anions to cations, so they compare only between sites with like neighbours, and to about 0.03 electron. A positive imbalance makes Vzz more positive, but uneven p orbitals, which aren't counted, often outweigh it.", "At Sn1, Sn2 and Sn3, a coarser mesh of k-points may change the gradient by up to a quarter, or by 0.04 × 10²¹ V/m² where it is small.", "The gradients are those of the magnetic state, whose order, uneven filling of the orbitals or slight distortion can give a site a gradient or an asymmetry that the structure's symmetry forbids. Where it makes a site's atoms differ, the largest is given. Vzz runs from −3.81 to −2.67 at Mn. An NQR line leaves out the hyperfine field of that order, which would split it.", "The remaining notes are on the crystal's structure and ground state.", "The magnetic order is undecided, since the lowest states are too close to rank with confidence.", "In its magnetic order, a distortion strains the crystal by up to 0.5% and shifts atoms by up to 0.03 Å, which is averaged out in the structure that is given."]}, "run_times": {"this_property": ["Our DFT code, r²SCAN single point with electric field gradients, 2 runs (26 atoms, spin-polarised): 78 s (120 k-points) and 2.9 min (243 k-points) on 16 vCPUs (AMD EPYC).", "Our DFT code, r²SCAN single point (26 atoms, 300 k-points, spin-polarised): 4.5 min on 16 vCPUs (AMD EPYC).", "Together these used 2.3 vCPU-hours."]}}